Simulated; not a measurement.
{"formula": "MgZn2CrN4", "space_group": "Pmn2_1", "property": "electronic permittivity and Born charges", "method": {"name": "HSE06 perturbation theory, with the ions held, on the structure from r²SCAN", "program": "dft", "known_error": "In our tests of HSE06 on 19 crystals without moments, the electronic permittivity was typically 2% from the measured one, and at worst 35% too low."}, "notes": ["The indices and the reflectance, at normal incidence, hold well below the gap and above the vibrations, and the polarisability is by Clausius and Mossotti's relation. A single permittivity is a mean over directions, and the single index and the reflectance follow from the mean electronic permittivity. The principal indices are listed lowest first, and the birefringence is their spread.", "Tensors have x along a and y in the plane of a and b, and a Born tensor is that of the atom at its site's listed position, with a row for each direction of the field. An element's sites are numbered in the structure's order.", "The structure's stability wasn't tested in HSE06.", "The remaining notes are on the crystal's structure and ground state.", "The gap in r²SCAN is typically 20 to 30% too narrow, by our tests."], "caution": "Some of these results are doubtful; see the notes after them.", "structure": {"cell": {"a": 6.428, "b": 5.511, "c": 5.2}, "sites": [["Mg", "2a", 0, 0.1554, 0], ["Zn", "4b", 0.2466, 0.3306, 0.4927], ["Cr", "2a", 0, 0.8231, 0.4938], ["N", "2a", 0, 0.1247, 0.5963], ["N", "2a", 0, 0.8127, 0.1623], ["N", "4b", 0.223, 0.6769, 0.6069]], "relaxed_in": "r²SCAN", "starting_structure": "a calculated one from the Alexandria database"}, "values": {"electronic_permittivity": 6.69, "refractive_index": 2.59, "principal_refractive_indices": [2.514, 2.612, 2.631], "birefringence": 0.117, "reflectance_below_the_gap": 0.196, "electronic_polarisability_Å3_per_formula_unit": 14.4, "electronic_permittivity_tensor": [[6.32, 0, 0], [0, 6.82, 0], [0, 0, 6.92]], "born_charges_e": [{"site": "Mg", "mean": 2.22, "tensor": [[2.7, 0, 0], [0, 1.65, 0.17], [0, -0.68, 2.32]]}, {"site": "Zn", "mean": 2.32, "tensor": [[1.92, -0.38, -0.56], [0.59, 2.63, 0.06], [0.63, -0.38, 2.42]]}, {"site": "Cr", "mean": 3.83, "tensor": [[3.64, 0, 0], [0, 3.7, -0.09], [0, -0.53, 4.16]]}, {"site": "N1", "mean": -2.61, "tensor": [[-1.52, 0, 0], [0, -4.61, -0.99], [0, -0.64, -1.71]]}, {"site": "N2", "mean": -2.63, "tensor": [[-1.42, 0, 0], [0, -1.05, -0.13], [0, -0.19, -5.42]]}, {"site": "N3", "mean": -2.73, "tensor": [[-3.63, 1.51, -1.05], [1.07, -2.48, 0.45], [-1.22, 0.55, -2.1]]}]}, "ground_state": {"method": "r²SCAN", "program": "dft", "energy_above_hull_meV_per_atom": 0, "magnetic_order": "none"}, "notes_on_the_results": {"notes": ["Where the gap without exact exchange is narrow or closed, as it is here, HSE06's electronic permittivity can be far off."]}, "run_times": {"this_property": ["HSE06 single point (16 atoms, 36 k-points): 15 s on 16 vCPUs (AMD EPYC).", "HSE06 DFPT permittivity and Born charges with their ground state (16 atoms, 36 k-points, further k-points of its own for the field's response): 79 s on 16 vCPUs (AMD EPYC).", "Together these used 25 vCPU-minutes."]}}